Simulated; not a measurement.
{"conductor": "NbAs (TaAs type)", "space_group": "I4_1md (109)", "shape": "a free-standing (112) film whose faces are the two unlike sides of one cut, with the upper ending in Nb", "atoms_in_the_bare_cut's_repeat": "Nb6As6", "cover_on_the_upper_face": "O", "nominal_thickness_nm_at_r²SCAN's_lattice": 0.68, "series": ["The (112) films of NbAs (TaAs type) whose faces are the two unlike sides of one cut, with the upper ending in Nb, with O on the upper face", "Covers on the 0.68 nm (112) film of NbAs (TaAs type) whose faces are the two unlike sides of one cut, with the upper ending in Nb"], "about": "The ballistic conductance counts the channels that are open along the current, with the atoms at rest. It's the most that this perfect periodic structure could pass, with ideal contacts, and isn't a resistivity: a real line conducts far less once it's longer than a mean free path, and roughness can scatter its surface's states most.", "method": "Plane-wave PAW DFT in VASP, in r²SCAN, PBEsol, RPBE and PBEsol+SOC, at 450 eV, with the datasets O, As and Nb_pv, about 13 Å of vacuum and no dipole correction. The structure is r²SCAN's, and in PBEsol and RPBE it's scaled evenly to that method's own bulk volume, without being relaxed again. PBEsol+SOC adds spin–orbit coupling to PBEsol's converged potential, without further self-consistency. The self-consistent run, which gives the work function, has a Gaussian smearing of 0.06 eV, and k-points that span 60 Å or more. In its fixed potential we took the bands and their slopes at 216 k-points in r²SCAN. Our own script then continued each level linearly across its cell of that mesh, found the chemical potential at 300 K, and averaged the number of open channels over the electrons' energies. The bulk's values are calculated likewise, along the same direction, with our tests' finer mesh and shorter step, which may still leave them a few per cent too high. The nominal thickness is that of a layer that holds the conductor's atoms at the bulk's mean volume for an atom. The adsorption energy is over the bare film and half of a molecule of O2, at 0 K and with no zero-point energy, so a negative one binds. 1 fΩ m² is 10⁻¹⁵ Ω m², and one quantum is 77.5 µS.", "structure_found_by": "It's a flat cut through the crystal. It keeps r²SCAN's bulk lattice along its plane, in the shortest repeat. PBEsol relaxed all its atoms, both as cut and from a shaken start with no symmetry. The shaken one ended no lower, to within 5 meV, so r²SCAN then relaxed the other. Longer repeats and other packings weren't searched, so it needn't be the lowest form, and a real film might reconstruct or break up. One O atom in each repeat was then set on the upper face at 6 places in turn, and the whole film was shaken and relaxed in PBEsol. Those ended up to 0.88 eV apart, and r²SCAN relaxed the lowest, in any symmetry that it nearly had and that cost it no energy. Other coverages, other orders and starts beneath the face weren't tried. The cover has one atom in each repeat of the bare film, or 3.2 per nm². It's perfectly ordered, so it changes the bands but scatters nothing. Its atoms lie 4.9 Å apart, in rows that are 6.4 Å apart and run at 0° to [1-10] and 90° to [11-1]. r²SCAN's relaxation has 0.1 eV of smearing, and k-points that span 40 Å or more. With those it also tried a start with parallel moments and one with mixed signs. The cell is 0.037 eV lower with moments, so it was relaxed again with them, and the other methods start from those. Each method's final run also started from larger moments, whose state is taken, with no further relaxation, if it's over 3 meV lower. Another magnetic order may be lower still. The bare film, with which it's compared, is magnetic.", "tests": "Our sums gave free electrons' exact conductance within 1% in one, two and three dimensions, but they can miscount at a node or a small gap, usually upwards, unless the mesh there is very fine. Several metals' bulk conductances are within about 1% of those that a second code, our DFT code, gave by another method, and CoSi's and CuAl2's within 3%. A finer mesh moved most tested bulks' by at most about 1%. In seven films, of Cu, Ru, Mo, NiAl, MoP, CoSi and NbAs, a cutoff of 600 eV, 5 Å more vacuum, denser k-points or a finer mesh for the bands moved r²SCAN's conductance by at most 1.1%, its excess energy by 0.4% and its work function by 0.03 eV (0.7%). ", "lab_check": "The conductance hasn't been checked against measurements. The work functions missed our check, on 24 clean faces of ten elements, in films of 1.5 nm or more, against Derry, Kern and Worth's recommended values (as arXiv:1902.07811 quotes them). On average r²SCAN's were 0.28 eV (5.9%) off, PBEsol's 0.20 eV (4.2%) and RPBE's 0.41 eV (8.7%), mostly too low, where our mark was 5%. Their changes between faces were 38 to 43% off, against a mark of 35%, though about 89% had the right sign.", "doubts": ["Some of these results are doubtful; see the notes after them."], "results": {"r²SCAN": {"ballistic_conductance_along": {"[1-10]": {"in_quanta_of_2e2_over_h_per_nm_of_width": 0.298, "per_area_of_the_cross_section_per_fOhm_m2": 0.034, "the_bulk's_per_fOhm_m2": 0.0521, "over_the_bulk's": 0.653, "over_the_bare_film's": 1.29, "quanta_with_the_chemical_potential_shifted_by_eV": {"-0.2": 1.17, "-0.1": 0.985, "+0.1": 0.895, "+0.2": 2.15}, "percent_in_the_up_spin": 88, "conductivity_over_the_bulk's_if_all_states_had_one_lifetime": 0.233}, "[11-1]": {"in_quanta_of_2e2_over_h_per_nm_of_width": 0.327, "per_area_of_the_cross_section_per_fOhm_m2": 0.0373, "the_bulk's_per_fOhm_m2": 0.0291, "over_the_bulk's": 1.28, "over_the_bare_film's": 0.868, "quanta_with_the_chemical_potential_shifted_by_eV": {"-0.2": 1.89, "-0.1": 1.35, "+0.1": 0.897, "+0.2": 1.46}, "percent_in_the_up_spin": 79, "conductivity_over_the_bulk's_if_all_states_had_one_lifetime": 0.802}}, "density_of_states_at_the_chemical_potential_per_eV_and_atom_of_the_conductor": 0.11, "the_bulk's_density_of_states": 0.0445, "mean_of_the_two_faces'_work_functions_eV": 4.63, "adsorption_energy_eV_per_atom": -4.26, "moments_in_the_atoms'_spheres_muB": {"least": -0.03, "most": 0.8, "sum": 1.62}}, "PBEsol": {"lengths_scaled_by": 0.9915, "ballistic_conductance_along": {"[1-10]": {"in_quanta_of_2e2_over_h_per_nm_of_width": 1.76, "per_area_of_the_cross_section_per_fOhm_m2": 0.202, "the_bulk's_per_fOhm_m2": 0.0565, "over_the_bulk's": 3.58, "over_the_bare_film's": 0.494, "quanta_with_the_chemical_potential_shifted_by_eV": {"-0.2": 1.09, "-0.1": 1.54, "+0.1": 2.18, "+0.2": 2.46}, "conductivity_over_the_bulk's_if_all_states_had_one_lifetime": 1.03}, "[11-1]": {"in_quanta_of_2e2_over_h_per_nm_of_width": 2.36, "per_area_of_the_cross_section_per_fOhm_m2": 0.271, "the_bulk's_per_fOhm_m2": 0.0316, "over_the_bulk's": 8.58, "over_the_bare_film's": 0.647, "quanta_with_the_chemical_potential_shifted_by_eV": {"-0.2": 1.27, "-0.1": 2.43, "+0.1": 2.13, "+0.2": 2.12}, "conductivity_over_the_bulk's_if_all_states_had_one_lifetime": 4.91}}, "density_of_states_at_the_chemical_potential_per_eV_and_atom_of_the_conductor": 0.754, "the_bulk's_density_of_states": 0.0483, "mean_of_the_two_faces'_work_functions_eV": 4.6, "adsorption_energy_eV_per_atom": -4.41, "moments_in_the_atoms'_spheres_muB": "none"}, "RPBE": {"lengths_scaled_by": 1.0074, "ballistic_conductance_along": {"[1-10]": {"in_quanta_of_2e2_over_h_per_nm_of_width": 1.64, "per_area_of_the_cross_section_per_fOhm_m2": 0.186, "the_bulk's_per_fOhm_m2": 0.0556, "over_the_bulk's": 3.34, "over_the_bare_film's": 1.95, "quanta_with_the_chemical_potential_shifted_by_eV": {"-0.2": 1.1, "-0.1": 1.39, "+0.1": 2.05, "+0.2": 2.29}, "percent_in_the_up_spin": 48, "conductivity_over_the_bulk's_if_all_states_had_one_lifetime": 0.94}, "[11-1]": {"in_quanta_of_2e2_over_h_per_nm_of_width": 2.21, "per_area_of_the_cross_section_per_fOhm_m2": 0.25, "the_bulk's_per_fOhm_m2": 0.0312, "over_the_bulk's": 8.02, "over_the_bare_film's": 1.88, "quanta_with_the_chemical_potential_shifted_by_eV": {"-0.2": 1.4, "-0.1": 2.19, "+0.1": 2.19, "+0.2": 1.86}, "percent_in_the_up_spin": 44, "conductivity_over_the_bulk's_if_all_states_had_one_lifetime": 4.47}}, "density_of_states_at_the_chemical_potential_per_eV_and_atom_of_the_conductor": 0.778, "the_bulk's_density_of_states": 0.0529, "mean_of_the_two_faces'_work_functions_eV": 4.41, "adsorption_energy_eV_per_atom": -3.92, "moments_in_the_atoms'_spheres_muB": {"least": -0.01, "most": 0.17, "sum": 0.34}, "another_state_of_the_spins": {"from": "larger starting moments", "the_cell's_energy_over_the_state_above_eV": 0.0, "moments_muB": {"least": -0.02, "most": 0.6, "sum": 1.28}}}, "PBEsol+SOC": {"lengths_scaled_by": 0.9915, "ballistic_conductance_along": {"[1-10]": {"in_quanta_of_2e2_over_h_per_nm_of_width": 1.7, "per_area_of_the_cross_section_per_fOhm_m2": 0.196, "the_bulk's_per_fOhm_m2": 0.0474, "over_the_bulk's": 4.13, "quanta_with_the_chemical_potential_shifted_by_eV": {"-0.2": 1.05, "-0.1": 1.53, "+0.1": 2.16, "+0.2": 2.45}, "conductivity_over_the_bulk's_if_all_states_had_one_lifetime": 1.32}, "[11-1]": {"in_quanta_of_2e2_over_h_per_nm_of_width": 2.34, "per_area_of_the_cross_section_per_fOhm_m2": 0.269, "the_bulk's_per_fOhm_m2": 0.0274, "over_the_bulk's": 9.8, "quanta_with_the_chemical_potential_shifted_by_eV": {"-0.2": 1.24, "-0.1": 2.42, "+0.1": 2.08, "+0.2": 2.08}, "conductivity_over_the_bulk's_if_all_states_had_one_lifetime": 6.3}}, "density_of_states_at_the_chemical_potential_per_eV_and_atom_of_the_conductor": 0.744, "the_bulk's_density_of_states": 0.0473}}, "agreement_on_the_conductance_per_area": {"[1-10]": {"range_across_methods_as_percent_of_their_mean": 109, "it_is": "above the bulk's in some methods, and below it in others"}, "[11-1]": {"range_across_methods_as_percent_of_their_mean": 113, "it_is": "above the bulk's in every method"}}, "inside_the_film": {"about": "In r²SCAN. The shares of the conductance along [1-10] weigh each state by its projections on the atoms' spheres, which favour d orbitals.", "layers": 6, "spacings_of_the_top_layers_in_the_bulk_and_here_A": [[0.372, 0.275], [1.893, 1.998], [0.372, 0.326]], "the_cover": {"atoms_per_nm2": 3.2, "height_over_the_conductor's_highest_atom_A": 1.23, "bonds_within_1.25_times_its_shortest_A": {"Nb": [1.93, 2.01]}, "percent_of_the_conductance": 1.4}, "percent_of_the_conductance_by_layer_from_the_top": [["Nb2", 39.9], ["As2", 3.9], ["Nb2", 20.3], ["As2", 2.3], ["Nb2", 28.5], ["As2", 3.8]]}, "structure_in_r²SCAN": {"repeat_A": [[4.9062, 0.0, 0.0], [0.0, 6.3826, 0.0]], "currents'_directions": {"[1-10]": [1.0, 0.0, 0.0], "[11-1]": [0.0, -1.0, 0.0]}, "atoms_A": [["As", 3.991, 2.145, 7.404], ["As", 2.533, 5.33, 7.384], ["Nb", 1.496, 1.267, 7.997], ["Nb", 0.112, 4.446, 8.015], ["As", 1.445, 3.125, 9.795], ["As", 0.223, -0.058, 9.799], ["Nb", 3.909, 2.252, 10.151], ["Nb", 2.691, 5.404, 10.095], ["As", 3.701, 4.108, 12.261], ["As", 2.666, 0.821, 11.982], ["Nb", 1.159, 2.935, 12.41], ["Nb", 0.173, 0.098, 12.384], ["O", 0.388, 1.66, 13.637]], "their_moments_muB": [-0.03, -0.03, 0.79, 0.69, -0.02, -0.02, -0.02, 0.03, -0.01, 0.0, 0.07, 0.15, 0.0]}, "notes_on_the_results": {"doubts": ["It has moments in r²SCAN, unlike the bulk in these runs. r²SCAN tends to overestimate a metal's moments, so they may be too large or spurious.", "The methods differ by over half on the largest moment, which is part of their spread.", "In r²SCAN the conductance changes by over half within 0.1 eV of the chemical potential, so a small error in the levels would move it much.", "In RPBE two starts ended in different states of the spins. ", "Of the bare film. In r²SCAN it has a gap, so only thermal carriers conduct, and their number is very unsure, as these functionals usually underestimate gaps. The work function is then counted from within that gap.", "Of the bare film. In RPBE the conductance changes by over half within 0.1 eV of the chemical potential, so a small error in the levels would move it much."]}, "run_times": ["r²SCAN relaxation of a bulk crystal, in VASP, 2 runs (4 atoms): 49 to 277 s each on 16 vCPUs (AMD EPYC).", "r²SCAN bands of a bulk crystal, in VASP (4 atoms): 8,225 s on 32 vCPUs (AMD EPYC).", "PBEsol relaxation of a bulk crystal, in VASP, 2 runs (4 atoms): 22 to 97 s each on 16 vCPUs (AMD EPYC, Intel Xeon).", "PBEsol bands of a bulk crystal, in VASP (4 atoms): 2,937 s on 32 vCPUs (AMD EPYC).", "RPBE relaxation of a bulk crystal, in VASP, 2 runs (4 atoms): 27 to 112 s each on 16 vCPUs (AMD EPYC, Intel Xeon).", "RPBE bands of a bulk crystal, in VASP (4 atoms): 5,113 s on 32 vCPUs (AMD EPYC).", "PBEsol bands with spin–orbit coupling of a bulk crystal, in VASP (4 atoms): 16,429 s on 32 vCPUs (AMD EPYC).", "PBEsol relaxation of a film, in VASP, 9 runs (12 to 13 atoms): 187 to 2,852 s each on 16 vCPUs (AMD EPYC, Intel Xeon).", "r²SCAN relaxation of a film, in VASP, 4 runs (12 to 13 atoms): 1,527 to 3,307 s each on 16 vCPUs (AMD EPYC, Intel Xeon).", "r²SCAN single point of a film, in VASP, 7 runs (12 to 13 atoms): 860 to 2,795 s each on 16 vCPUs (AMD EPYC, Intel Xeon).", "r²SCAN bands of a film, in VASP, 2 runs (12 to 13 atoms): 5,995 to 12,069 s each on 16 vCPUs (AMD EPYC, Intel Xeon).", "r²SCAN single point of a bulk crystal, in VASP (4 atoms): 578 s on 16 vCPUs (AMD EPYC).", "PBEsol bands of a film, in VASP, 2 runs (12 to 13 atoms): 2,279 to 6,775 s each on 16 vCPUs (AMD EPYC, Intel Xeon).", "PBEsol single point of a film, in VASP, 3 runs (12 to 13 atoms): 446 to 993 s each on 16 vCPUs (AMD EPYC, Intel Xeon).", "PBEsol single point of a bulk crystal, in VASP (4 atoms): 184 s on 16 vCPUs (AMD EPYC).", "RPBE bands of a film, in VASP, 2 runs (12 to 13 atoms): 2,090 to 5,505 s each on 16 vCPUs (AMD EPYC, Intel Xeon).", "RPBE single point of a film, in VASP, 3 runs (12 to 13 atoms): 448 to 681 s each on 16 vCPUs (AMD EPYC, Intel Xeon).", "RPBE single point of a bulk crystal, in VASP (4 atoms): 265 s on 16 vCPUs (AMD EPYC).", "PBEsol relaxation of a film, in VASP, which ended unfinished, 2 runs (13 atoms): 2,746 to 2,768 s each on 16 vCPUs (AMD EPYC).", "r²SCAN relaxation of a film, in VASP, which ended unfinished (13 atoms): 6,998 s on 16 vCPUs (Intel Xeon).", "r²SCAN relaxation of a molecule, in VASP, 2 runs (2 atoms): 24 to 63 s each on 16 vCPUs (AMD EPYC).", "r²SCAN single point of a molecule, in VASP (2 atoms): 34 s on 16 vCPUs (AMD EPYC).", "PBEsol relaxation of a molecule, in VASP, 2 runs (2 atoms): 14 to 30 s each on 16 vCPUs (AMD EPYC).", "PBEsol single point of a molecule, in VASP (2 atoms): 14 s on 16 vCPUs (AMD EPYC).", "RPBE relaxation of a molecule, in VASP, 2 runs (2 atoms): 17 to 28 s each on 16 vCPUs (AMD EPYC).", "RPBE single point of a molecule, in VASP (2 atoms): 13 s on 16 vCPUs (AMD EPYC).", "PBEsol bands with spin–orbit coupling of a film, in VASP (13 atoms): 15,758 s on 16 vCPUs (Intel Xeon)."]}